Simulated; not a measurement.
{"formula": "Mg3Mo2Al18", "space_group": "Fd-3m", "property": "Bader charges", "method": {"name": "r²SCAN, with Bader's analysis of an all-electron density by linearised augmented plane waves (LAPW), on the structure that was relaxed by PAW", "program": "The DFT code, after a first analysis in the DFT code", "known_error": "LAPW is used since a transition metal here has several Al neighbours, and the boundary between them is sensitive to the density near Al. We give no figure for LAPW's own error, and these values are for one functional, one volume and one k-mesh, and for its default basis."}, "notes": ["Sites are numbered by element in the order of the structure's list, and are given only where an element's atoms differ by 0.05 e or more.", "A Bader charge is not an oxidation state: in a salt it's usually smaller, and in an alloy it also counts how the atoms share the space.", "Our own script averages the atoms' charges, and gives any maximum of the density on a bond between two like atoms of a non-metal or metalloid to those atoms.", "Electrons between the atoms, as in an electride, count as an atom's unless the density has a maximum there."], "structure": {"origin_choice": 2, "cell": {"a": 14.565}, "sites": [["Mg", "8a", 0.125, 0.125, 0.125], ["Mg", "16c", 0, 0, 0], ["Mo", "16d", 0.5, 0.5, 0.5], ["Al", "48f", 0.4837, 0.125, 0.125], ["Al", "96g", 0.0588, 0.0588, 0.3238]], "relaxed_in": "r²SCAN", "starting_structure": "a calculated one from the Materials Project"}, "values": {"mean_charges_e": {"Mg": 1.49, "Mo": -4.53, "Al": 0.26}, "charges_of_unlike_sites_e": {"Mg1": 1.38, "Mg2": 1.55, "Al1": 1.06, "Al2": -0.15}, "mean_basin_volumes_Å3": {"Mg": 7.3, "Mo": 35.3, "Al": 16.3}}, "ground_state": {"method": "r²SCAN", "program": "dft", "energy_above_hull_meV_per_atom": 0, "magnetic_order": "none"}, "notes_on_the_results": {"notes": ["No other run in this record confirms LAPW's figures."]}, "run_times": {"this_property": ["r²SCAN single point with Bader charges (46 atoms, 5×5×5 k-mesh): 2.6 min on 16 vCPUs (AMD EPYC).", "r²SCAN all-electron LAPW single point with Bader charges (46 atoms, 5×5×5 k-mesh): 85 s on 16 vCPUs (Intel Xeon).", "Together these used 65 vCPU-minutes."]}}